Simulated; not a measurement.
{"formula": "YVO4", "space_group": "I4_1/amd", "property": "the optical frequencies, with the atoms that move in each", "method": {"name": "lattice dynamics at Γ, starting from the crystal as relaxed in PBEsol", "program": "our DFT code", "run_in": "PBEsol", "as_run": ["Our DFT code calculated the vibrations at Γ by perturbation theory in PBEsol, for the relaxed crystal."], "in_general": "The harmonic frequencies at the zone centre of the primitive cell are calculated in the ground state's own method and magnetic order, for a metal or an insulator. They leave out the longitudinal shift, anharmonicity and the rest of the zone, so they can't show that a crystal is stable. Against 15 or more crystals' measurements, r²SCAN's and HSE06's highest frequency was typically 2 or 3% off, more if soft. Our DFT code gives the force constants, or VASP the forces on displaced atoms, from which our own scripts take them. The scripts impose the crystal's symmetry and the acoustic sum rule, and find the modes."}, "notes": ["Our DFT code calculated the vibrations at Γ by perturbation theory in PBEsol, for the relaxed crystal."], "structure": {"origin_choice": 2, "cell": {"a": 7.109, "c": 6.239}, "sites": [["Y", "4a", 0, 0.75, 0.125], ["V", "4b", 0, 0.25, 0.375], ["O", "16h", 0, 0.0654, 0.2002]], "relaxed_in": "PBEsol", "starting_structure": "a measured one from the Crystallography Open Database"}, "values": {"lowest_optical_vibration_at_Γ_in_cm⁻¹": 89, "highest_vibration_at_Γ_without_the_longitudinal_shift_in_cm⁻¹": 900}, "notes_on_the_results": {"notes": ["Optical vibrations at Γ in cm⁻¹, each with the element that has the largest share of its kinetic energy: 89 (100% O), 134 (×2, 43% Y), 157 (85% Y), 163 (×2, 71% O), 170 (100% O), 191 (×2, 42% O), 233 (52% Y), 254 (×2, 45% O), 257 (×2, 80% O), 259 (100% O), 263 (49% O), 302 (×2, 79% O), 337 (100% O), 372 (100% O), 376 (×2, 87% O), 443 (64% O), 444 (100% O), 475 (78% O), 788 (×2, 68% O), 816 (62% O), 824 (68% O), 841 (×2, 70% O), 884 (100% O), 900 (100% O). In a polar crystal these are the transverse frequencies.", "Each element's frequency in cm⁻¹, if one of its atoms moved in every primitive cell, all in step, with the other atoms held, as a root mean square over sites and directions: Y 183, V 509 and O 494. The root mean square of all the frequencies at Γ, with the three acoustic ones as zero, is 460 cm⁻¹."]}, "run_times": {"this_calculation": ["Our DFT code, PBEsol DFPT Γ-point phonons with their ground state (12 atoms, 5×5×5 k-mesh): 41 s on 16 vCPUs (AMD EPYC)."]}}